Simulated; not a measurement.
{"formula": "MnH2Te2", "space_group": "C2/m", "property": "magnetic ground state among collinear orders", "method": {"name": "r²SCAN+rVV10", "program": "dft", "known_error": "On metals of V to Ni other than oxides and halides in our tests, it told rightly whether a magnet has a net moment or is an antiferromagnet in 82 of 96, made strong magnets' net moments 14% too large on average, and gave moments to 13 of 22 that have no magnetic order. Its competing phases and elements may have used any of our builds. Put on one zero, their energies agreed within 0.13 meV per atom in nine of ten, but about one magnetic run in fifty ended in another state."}, "notes": ["The moments are spins alone, and a site's is that within a sphere whose radius is about 0.4 of its atom's shortest bond.", "The values with spin–orbit coupling rest on a further run, with no atom moved and the spins started along c. All the others leave it out.", "The polarisation is averaged over about 0.1 eV.", "Moments that are too large can reverse the polarisation's sign, as they do in iron.", "In our tests, without rVV10, r²SCAN made most magnetic metals' net moments too large, a few by over half. A weak moment can be several times too large, and even a large one may not be real."], "caution": "Some of these results are doubtful; see the notes after them.", "structure": {"cell": {"a": 6.543, "b": 3.801, "c": 9.179, "beta": 90.88}, "sites": [["Mn", "2a", 0, 0, 0], ["H", "4i", 0.0433, 0, 0.5269], ["Te", "4i", 0.331, 0, 0.8284]], "relaxed_in": "r²SCAN+rVV10", "starting_structure": "a calculated one from the Alexandria database"}, "values": {"magnetic_order": "ferromagnetic", "kind_of_order_is_decided_in_this_method": false, "net_moment_μB_per_formula_unit": 3.09, "magnetisation_T": 0.32, "site_moments_μB": {"Mn": 3.54, "Te": -0.18}, "spin_polarisation_at_fermi_level_percent": 76, "with_spin_orbit": {"sizes_of_spin_moments_μB": {"Mn": 3.54, "Te": 0.18}, "net_spin_moment_μB_per_formula_unit": 3.09}, "without_it_on_the_same_k_points": {"sizes_of_spin_moments_μB": {"Mn": 3.54, "Te": 0.18}, "net_spin_moment_μB_per_formula_unit": 3.06}, "list_of_orders": [{"order": "parallel spins", "energy_meV_per_magnetic_atom": 0}, {"order": "spins opposed in none of the Mn–Mn pairs at 3.78 Å, none at 6.55 Å and all at 9.19 Å", "energy_meV_per_magnetic_atom": 0.2}, {"order": "spins opposed in 2/3 of the Mn–Mn pairs at 3.78 Å, 2/3 at 6.55 Å and all at 9.19 Å", "energy_meV_per_magnetic_atom": 37}, {"order": "spins opposed in 1/3 of the Mn–Mn pairs at 3.78 Å, 2/3 at 6.55 Å and none at 9.19 Å", "energy_meV_per_magnetic_atom": 42}]}, "ground_state": {"method": "r²SCAN+rVV10", "program": "dft", "energy_above_hull_meV_per_atom": 42}, "notes_on_the_results": {"notes": ["By their coarse meshes of k-points, the list's energies can be several meV off.", "The magnetic order is undecided, since the lowest states are too close to rank with confidence. One of them has opposed spins and no net moment, and the values are for another.", "This is the lowest state found from eight collinear starts. The list's distances and energies, per Mn, are from rougher runs with fewer k-points, on the structure relaxed from parallel spins. With the two compared states relaxed and with the full k-points, the best other state lies within 0.1 meV per Mn of it. The list leaves out further states, from +43 up."]}}